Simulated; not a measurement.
{"formula": "Sr3AlSb3", "space_group": "Cmce", "property": "point defect", "of": {"defect": "Co on Al's site"}, "method": {"name": "HSE06 supercell at one k-point, with the atoms held where r²SCAN+rVV10 left them after a search in PBEsol, and corrected for its size", "program": "VASP 6.6.1, with our DFT code for the band gap and the permittivities, and pydefect 0.10.1 for the correction", "known_error": "Twelve levels of V to Ni in five semiconductors, none an oxide or halide, lay 0.2 eV too near the valence band on average and up to 0.75."}, "notes": ["Charges from +2 to −2 were calculated, in a supercell of 56 atoms whose images lie 10.8 Å apart. There, at one k-point, VASP relaxed 22 defect structures with PBEsol, and then, with r²SCAN+rVV10, the best at each charge that the defect held. A relaxation stops, often at its first step in the second functional, once it is predicted to gain under 4 meV more in the first or 8 meV in the second, and that gain is counted. One that runs out of steps may have up to 50 meV left. The size correction (after Kumagai and Oba) uses a static permittivity of 15.0 to 16.7 by axis.", "Where Co has a partly filled d or f shell, its levels are less sure, since its structures and spins are r²SCAN's, and a hybrid too can misplace such a shell.", "An electron that might trap itself beside it wasn't sought. Only the nearest neighbours are listed, so longer bonds may be left out.", "The remaining notes are on the crystal's structure and ground state.", "Without spin–orbit coupling, a narrow gap in r²SCAN+rVV10 of a compound of Sb, Te, Hg or Tl can be too wide as well as too narrow.", "With spin–orbit coupling a gap in r²SCAN+rVV10 is usually too narrow, so it needn't be nearer the real one than the gap without."], "caution": "The crystal's structure or ground state is in some doubt; see the notes after the results.", "structure": {"cell": {"a": 20.421, "b": 6.906, "c": 13.524}, "sites": [["Sr", "8f", 0, 0.1888, 0.1466], ["Sr", "16g", 0.1758, 0.1968, 0.8703], ["Al", "8d", 0.4138, 0, 0], ["Sb", "8f", 0, 0.2125, 0.3929], ["Sb", "16g", 0.1605, 0.2115, 0.6223]], "relaxed_in": "r²SCAN+rVV10", "starting_structure": "a calculated one from the Materials Project"}, "values": {"host_band_gap_eV": 1.02, "stable_charges": [0, -1], "transition_levels": [{"charges": "0/-1", "above_valence_band_eV": 0.13, "below_conduction_band_eV": 0.89}]}, "ground_state": {"method": "r²SCAN+rVV10", "program": "our DFT code", "energy_above_hull_meV_per_atom": 0, "magnetic_order": "none"}, "notes_on_the_results": {"notes": ["VASP then ran HSE06 on five of the defect's structures and on the perfect cell, with the atoms held. Those are the states that were stable in r²SCAN or might become so, and the hybrid hasn't tested any other charge. The valence-band top is the perfect cell's highest level, moved by r²SCAN's step from its k-point to the true top, and the gap of 1.0 eV is HSE06's by our DFT code. These values leave out spin–orbit coupling, which narrows the ground state's gap by 0.18 eV.", "As the Fermi level rises through the gap, the defect's charge goes from 0 to −1. (0/−1) lies 0.13 eV above the valence-band top and 0.89 eV below the conduction-band bottom. No positive state was found to be stable in the gap (though the crossing (+1/0) lies only 0.14 eV inside the valence band).", "Counting from the valence-band top, the study from r²SCAN+rVV10's energies, in the same gap, has (+1/0) at 0.01 eV; (0/−1) at 0.39 eV.", "At a charge of 0, with four unpaired electrons and 78% of the atoms' spin on one Co, it has 4 Sb at 2.57 to 2.69 Å, where Al had 4 Sb at 2.68 to 2.71 Å. At a charge of −1, with three unpaired electrons and 93% of the atoms' spin on one Co, it has 4 Sb at 2.64 to 2.70 Å and 2 Sr at 3.16 Å, where Al had 4 Sb at 2.68 to 2.71 Å and 2 Sr at 3.29 Å.", "The remaining notes are on the crystal's structure and ground state.", "The ground state's band edges weren't searched for again with spin–orbit coupling, so its gap with that may be too wide."]}, "run_times": {"this_property": ["Our DFT code, r²SCAN single point (28 atoms, 12 k-points): 20 s on 4 vCPUs (Intel Xeon).", "Our DFT code, r²SCAN single point (28 atoms, 48 k-points): 72 s on 16 vCPUs (Intel Xeon).", "Our DFT code, r²SCAN single point with band energies, 3 runs (28 atoms): from 20 s (45 k-points, bands at 4 k-points) to 64 s (45 k-points, bands at 49 k-points) on 16 vCPUs (Intel Xeon), summing to 1.9 min.", "Our DFT code, HSE06 single point (28 atoms, 6 k-points): 78 s on 32 vCPUs (Intel Xeon).", "Our DFT code, r²SCAN DFPT Γ-point phonons, permittivity and Born charges with their ground state (28 atoms, 45 k-points, 128-point k-mesh for the field's response in a reduced basis): 33 min on 32 vCPUs (Intel Xeon).", "pydefect, finite-size charge corrections, 31 runs: 2 to 3 s each on 4 vCPUs (AMD EPYC), summing to 68 s.", "Its runs, timed or not, include those on the perfect crystal, and the semilocal search for the defect's structures."]}}